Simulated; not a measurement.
{"subject": "Segregation of Al in place of Si to the coincidence interface of C54 TiSi2(001) with bcc Ta(110)", "series": ["Guests in place of Si at the coincidence interface of C54 TiSi2(001) with bcc Ta(110), in which the guest changes", "Al in place of Si at the interfaces of TiSi2 (C54), in which the other material or the faces that meet changes"], "method": "Plane-wave PAW r²SCAN, at a cutoff of 360 eV, with no spin–orbit coupling, zero-point energy or entropy. The periodic cell has 168 sites and one guest for every 1.18 nm² of the interface, 8.2 Å from its images. Its size is fixed, and its second interface, whose atoms are held, is 13.0 Å away across the TiSi2. The learned potential PET-MAD proposed forms at the interface from 108 starts. r²SCAN relaxed 7 of those forms, mostly the likeliest to be lowest. The perfect crystal, in a cell of 96 sites, was searched likewise. Throughout, the perfect crystal included, the guest replaces one Si atom. It may prefer another sort of site, which isn't compared here. A guest beside a vacancy wasn't tried, and a large one may lie lower there. Nor was it tried on the sites of the Ta or inside that, where it may lie lower. Relaxations ran to 0.015 eV/Å, looser than the program's default, on 3 k-points with a Gaussian smearing of 0.25 eV. Each energy is a single point on 22 k-points, at a smearing of 0.15 eV, with a search for lower electronic states, extrapolated to no smearing. In those the program solves a few k-points and interpolates to the rest, which isn't its default, and the search's trials take a coarser mesh. The other cells' meshes are about as dense. The other methods are such single points on r²SCAN's lowest structures, scaled to their own volume of TiSi2: PBEsol (330 eV, lengths × 0.996) and RPBE (330 eV, lengths × 1.0114). Neighbours are an element's atoms up to 1.25 times as far as its nearest. A segregation energy is a form's energy less that of the guest's lowest form in the perfect crystal, so a negative one means that the interface binds it. Whether the guest would dissolve or precipitate isn't tested.", "known_errors": "In our tests on 6 cases at interfaces, twice the area moved the lowest segregation energy by 0.04 eV on average (8% of the mean size, and at most 0.11 eV), and the change in the work of separation by 0.07 eV on average (8% of the mean size, and at most 0.18 eV). Harder searches on other potentials found a form over 0.05 eV lower, in the bulk or at the interface, in none of 20 random cases, and on the faces in 4 of 20. None of those tests had a compound wire or SiO2. ", "lab_check": "Too few measurements could be compared to pass or fail our segregation energies at interfaces. Against the only one, a loosely measured enthalpy at Al's interface with Al₂O₃, r²SCAN bound the guest too weakly, by 57% of the measured size.", "clean_interface": {"method": "r²SCAN", "surface_cells_of_wire_and_partner": [6, 15], "angle_between_their_shortest_lattice_vectors_deg": 10.7, "wire_strain_percent": 0, "partner_principal_strains_percent": [1.6, 0.2], "wire_thickness_A": 13.0, "partner_thickness_A": 9.3, "wire_atoms_in_a_full_layer": 18, "wire_atoms_added_at_the_interface": 0, "wires_outer_layers": [{"atoms": 18, "spacing_from_the_partners_first_layer_A": 2.25}], "pairs_across_the_interface": {"Si-Ta": {"shortest_A": 2.52, "within_3.37_A": {"pairs_per_nm2": 28.8, "mean_A": 2.77}}, "Ti-Ta": {"shortest_A": 2.63, "within_3.96_A": {"pairs_per_nm2": 22.9, "mean_A": 3.26}}}, "work_of_separation_J_m2": 3.99, "work_of_adhesion_against_a_perfect_face_J_m2": 3.99, "work_of_parting_one_layer_within_the_wire_J_m2": 2.99, "found_by": "learned potentials' searches over translations and the number of the wire's formula units, with the lowest forms relaxed in r²SCAN. The orientation and termination were chosen, and the interface was kept sharp."}, "in_the_perfect_crystal": [{"form": "in place of Si", "r²SCAN": {"site_without_the_guest": {"neighbours": "5 Si at a mean 2.66 Å and 5 Ti at a mean 2.67 Å", "Voronoi_volume_A3": 13.9}, "guest_to_neighbours_A": {"Si": [2.55, 2.55, 2.71, 2.73, 2.74, 3.14, 3.14, 3.16, 3.17], "Ti": [2.6, 2.61, 2.79, 2.79, 2.81]}, "guest_Voronoi_volume_A3": 14.2, "largest_move_of_the_host_A": 0.07, "guest_Bader_charge_e": 0.98}}], "at_the_interface": [{"form": "in place of Si, 3.1 Å from the plane", "such_places_per_nm2": 0.85, "r²SCAN": {"site_without_the_guest": {"neighbours": "6 Si at a mean 2.73 Å and 5 Ti at a mean 2.82 Å", "Voronoi_volume_A3": 15.1}, "guest_to_neighbours_A": {"Si": [2.53, 2.64, 2.74, 2.75, 2.75, 2.96, 3.08], "Ti": [2.78, 2.78, 2.81, 2.86, 3.11]}, "guest_Voronoi_volume_A3": 15.4, "largest_move_of_the_host_A": 0.15, "guest_Bader_charge_e": 1.1, "segregation_energy_eV": -0.68}}, {"form": "in place of Si, 1.0 Å from the plane", "such_places_per_nm2": 0.85, "r²SCAN": {"site_without_the_guest": {"neighbours": "4 Si at a mean 2.73 Å, 3 Ta at a mean 2.64 Å and 2 Ti at a mean 2.75 Å", "Voronoi_volume_A3": 15.7}, "guest_off_that_site_A": 0.62, "guest_to_neighbours_A": {"Si": [2.5, 2.56, 2.84, 2.94, 3.0], "Ta": [2.69, 2.77, 3.09, 3.25], "Ti": [2.89, 2.93, 3.06]}, "guest_Voronoi_volume_A3": 16.3, "largest_move_of_the_host_A": 0.27, "guest_Bader_charge_e": 1.0, "segregation_energy_eV": -0.44}}, {"form": "in place of Si, 0.9 Å from the plane", "such_places_per_nm2": 0.85, "r²SCAN": {"site_without_the_guest": {"neighbours": "4 Si at a mean 2.73 Å, 4 Ta at a mean 2.89 Å and 3 Ti at a mean 2.77 Å", "Voronoi_volume_A3": 15.8}, "guest_to_neighbours_A": {"Si": [2.59, 2.65, 2.76, 2.8], "Ta": [2.71, 2.76, 3.08, 3.18], "Ti": [2.74, 2.81, 2.97]}, "guest_Voronoi_volume_A3": 16.1, "largest_move_of_the_host_A": 0.07, "guest_Bader_charge_e": 0.9, "segregation_energy_eV": -0.37}}, {"form": "in place of Si, 3.3 Å from the plane", "such_places_per_nm2": 0.85, "r²SCAN": {"site_without_the_guest": {"neighbours": "5 Ti at a mean 2.68 Å and 6 Si at a mean 2.73 Å", "Voronoi_volume_A3": 14.2}, "guest_to_neighbours_A": {"Si": [2.58, 2.63, 2.72, 2.77, 2.79, 2.8, 3.16], "Ti": [2.62, 2.64, 2.8, 2.82, 2.85]}, "guest_Voronoi_volume_A3": 14.6, "largest_move_of_the_host_A": 0.16, "guest_Bader_charge_e": 0.95, "segregation_energy_eV": -0.26}}, {"form": "in place of Si, 3.4 Å from the plane", "such_places_per_nm2": 0.85, "r²SCAN": {"site_without_the_guest": {"neighbours": "6 Si at a mean 2.73 Å and 5 Ti at a mean 2.69 Å", "Voronoi_volume_A3": 14.2}, "guest_to_neighbours_A": {"Si": [2.55, 2.62, 2.69, 2.73, 2.75, 2.9, 3.13], "Ti": [2.61, 2.63, 2.83, 2.84, 2.87]}, "guest_Voronoi_volume_A3": 14.5, "largest_move_of_the_host_A": 0.11, "guest_Bader_charge_e": 1.04, "segregation_energy_eV": -0.24}}, {"form": "in place of Si, 1.0 Å from the plane (the roomiest site)", "such_places_per_nm2": 0.85, "r²SCAN": {"site_without_the_guest": {"neighbours": "3 Ta at a mean 2.74 Å, 4 Ti at a mean 2.79 Å and 6 Si at a mean 3.12 Å", "Voronoi_volume_A3": 16.3}, "guest_to_neighbours_A": {"Si": [2.63, 2.82, 2.85, 3.14], "Ta": [2.74, 2.78, 3.03, 3.27], "Ti": [2.77, 2.88, 2.89, 2.9]}, "guest_Voronoi_volume_A3": 16.6, "largest_move_of_the_host_A": 0.1, "guest_Bader_charge_e": 0.52, "segregation_energy_eV": -0.19}}, {"form": "in place of Si, 1.6 Å from the plane (the tightest site)", "such_places_per_nm2": 0.85, "r²SCAN": {"site_without_the_guest": {"neighbours": "5 Si at a mean 2.56 Å, 4 Ti at a mean 2.69 Å and 1 Ta at a mean 2.52 Å", "Voronoi_volume_A3": 12.9}, "guest_to_neighbours_A": {"Si": [2.43, 2.49, 2.49, 2.58, 2.81], "Ti": [2.47, 2.79, 2.82, 2.94], "Ta": [2.6]}, "guest_Voronoi_volume_A3": 13.6, "largest_move_of_the_host_A": 0.22, "guest_Bader_charge_e": 1.26, "segregation_energy_eV": 0.12}}], "lowest_form": {"segregation_energy_eV": {"r²SCAN": -0.68, "PBEsol": -0.66, "RPBE": -0.63}, "agreement": "The methods agree on the sign. In r²SCAN, PBEsol and RPBE the interface binds the guest. They span 0.05 eV, or 7% of the largest."}, "cohesion": {"method": "The cell is parted between its two materials by 13 Å of vacuum, with a dipole correction, and relaxed. The change in the work of separation is the guest's energy on the faces less that in its lowest form at the interface (Rice and Wang's measure), so a positive one strengthens it and a negative one embrittles it. This is ideal brittle parting, with no plasticity, and it matters only as far as the guest gathers there. r²SCAN relaxed 10 of the potential's forms on the faces. The two materials stay joined at the cell's second interface.", "lab_check": "This sort missed its lab check, of the sign of a guest's effect on adhesion. With the guest in the lowest form that counted on either face, r²SCAN (in some cases r²SCAN+rVV10) had the right sign in 12 of 13 cases where it lowers a measured adhesion, and in 6 of 11 where it raises one (3 of 11 before we found values on oxides' faces unsound, and stopped counting them). With the guest kept on the wire's face those were 9 of 13 and 9 of 11. Most of the measurements are loose, and a bare face can be far more reactive than a real one.", "with_the_guest_on_the_face_of_the_wire": {"form": "in place of Si, 0.5 Å beneath the outermost plane of the face of TiSi2, though open to the vacuum", "r²SCAN": {"site_without_the_guest": {"neighbours": "4 Si at a mean 2.63 Å and 4 Ti at a mean 2.71 Å"}, "guest_to_neighbours_A": {"Si": [2.58, 2.62, 2.65, 2.67, 3.12], "Ti": [2.7, 2.84, 2.84, 2.86]}, "largest_move_of_the_host_A": 0.14, "guest_Bader_charge_e": 1.07, "change_in_work_function_eV": -0.02, "segregation_energy_eV": -0.69}, "change_in_work_of_separation_eV_per_guest": {"r²SCAN": -0.01, "PBEsol": -0.04, "RPBE": 0.0}, "at_this_coverage": {"r²SCAN": {"J_m2": 0.0, "percent_of_the_clean_work": 0.0}}, "agreement": "In r²SCAN, PBEsol and RPBE the value is within 0.05 eV of zero."}, "with_the_guest_on_the_face_of_the_other_material": "No form there counted, so there's no value, though that parting may be the easier one.", "notes_on_the_results": {"doubts": ["The clean TiSi2 parts more easily within itself, so this isn't where the joint would break, and its own atoms may also gain by staying on the other face."]}}, "structure": {"about": "The lowest form at the interface, relaxed in r²SCAN, in Å, from the guest outwards. The interface is normal to z.", "cell": [[7.115, 4.132, 0.0], [-7.2, 12.397, 0.0], [-0.696, -0.147, 22.299]], "atoms": "Al 0.00 0.00 0.00; Si 0.08 -1.35 2.14; Si 2.20 -1.35 -0.56; Si 0.01 2.72 -0.27; Si -2.39 -1.31 -0.37; Si -0.07 -1.41 -2.36; Ti -0.11 1.33 -2.44; Ti -2.40 1.35 -0.38; Ti 2.38 1.44 -0.39; Ti -0.21 -2.85 -0.15; Si -1.62 1.12 2.21; Si 1.30 1.96 1.99; Ti 2.58 -0.46 1.68; Si 2.22 -0.01 -2.56; Si -2.51 -0.03 -2.48; Ti -3.63 -0.55 1.75; Si -2.47 -2.81 1.65; Ta 0.45 0.41 4.06; Ti -1.19 3.62 1.79; Si 1.05 -3.64 2.07; Si 2.29 2.76 -2.52; Ti 2.26 -2.83 -2.52; Si -2.46 2.76 -2.46; Ti -2.50 -2.80 -2.45; Si 4.52 -0.14 -0.34; Si -3.76 2.12 1.44; Si 2.25 4.13 -0.38; Si 2.12 -4.21 -0.27; Si -0.17 4.06 -2.46; Ti -1.30 -0.74 -4.56; Si -2.53 4.09 -0.31; Si 1.08 0.66 -4.66; Si -0.17 -4.18 -2.44; Ta -2.45 -0.20 4.24; Ta 1.81 -1.98 4.11; Ta -1.02 -2.66 4.04; Si -1.34 2.00 -4.54; Si 1.01 -2.13 -4.62; Si 3.79 -2.71 2.30; Ta -1.10 2.80 4.28; Ta 3.23 1.11 3.98; Ti 4.46 -2.77 -0.37; Si 1.27 4.89 1.90; Si 4.65 -1.41 -2.54; Ti -0.14 5.49 -0.31; Ti -1.38 -5.07 1.81; Si -0.13 -5.57 -0.36; Ta 1.72 3.50 4.09; Si -4.90 2.77 -0.49; Ti -4.89 1.36 -2.53; Ti 3.43 -0.75 -4.68; Ti 1.05 3.41 -4.64; Si -3.64 0.67 -4.58; Si -1.27 -3.49 -4.58; Ta -3.95 2.34 3.94; Si 3.40 1.97 -4.61; Si -3.73 4.56 1.97; Ti 3.35 -5.17 1.78; Si 2.29 -5.53 -2.46; Ta 4.63 -1.37 4.30; Ta -0.32 -1.05 6.42; Ti -2.54 5.47 -2.47; Ta 0.42 -5.08 4.14; Si 4.59 -4.19 -2.51; Si -1.34 6.31 1.97; Si 0.86 -6.41 1.92; Si 3.49 -3.45 -4.67; Si -1.30 4.82 -4.59; Ti 1.07 -4.87 -4.62; Ti -3.70 3.40 -4.58; Ta 1.06 1.99 6.44; Si -1.30 0.66 -6.69; Ta -1.82 1.41 6.48; Ta 2.52 -0.44 6.41; Si -4.96 4.14 -2.53; Ta 3.24 -4.40 4.30; Ti 1.05 -0.76 -6.84; Si 5.89 -3.62 1.40; Si -1.30 -2.14 -6.65; Si 0.98 1.99 -6.81; Ti -6.11 3.38 1.69; Ta 0.27 5.95 4.11; Ta -2.53 5.41 4.10; Si 4.67 -5.54 -0.34; Si -0.14 6.82 -2.56; Ti 2.27 -6.94 -0.30; Ti -0.12 -6.91 -2.54; Ta -3.23 -1.60 6.46; Ta 1.11 -3.51 6.45; Ti -1.25 3.38 -6.64; Si 3.44 0.65 -6.80; Ti -3.78 -0.71 -6.65; Si 1.14 -3.50 -6.78; Si 5.77 -2.14 -4.68; Ta -1.70 -4.01 6.46; Si 1.01 6.16 -4.69; Ta -0.40 4.47 6.46; Si -3.74 2.00 -6.70; Si 3.39 -2.14 -6.87; Ta -4.65 0.87 6.42; Ta 3.97 -2.97 6.46; Ta -3.26 3.86 6.43; Si -0.15 8.17 -0.52; Ta 6.06 -3.92 3.91; Ta -5.35 4.86 4.12; Si 1.11 4.81 -6.82; Ti -1.32 -4.85 -6.78; Si 3.43 -6.23 -4.58; Ta 0.39 0.48 8.72; Ti 5.83 -4.85 -4.66; Si 1.12 -7.60 -4.67; Si -0.44 -0.06 -9.00; Si -3.72 4.81 -6.65; Si -2.54 -1.46 -8.55; Ti 3.48 -4.89 -6.78; Ta 1.80 -1.97 8.72; Ta -2.50 -0.08 8.80; Ta -1.02 -2.53 8.74; Ta -0.32 -6.57 6.41; Ta 2.51 -6.06 6.47; Ti 2.17 1.17 -8.90; Ti -2.52 1.32 -8.79; Si -1.36 6.14 -6.79; Ti -0.16 -2.71 -8.87; Si 1.03 -6.23 -6.80; Ta -1.12 2.93 8.74; Ta 3.24 1.09 8.75; Ta -6.11 3.34 6.42; Si 2.24 -1.53 -9.13; Ta 1.77 3.53 8.74; Ta -1.82 6.92 6.40; Si -0.24 2.95 -9.15; Si 5.89 -3.46 -6.87; Ti -6.08 3.42 -6.86; Si -2.49 4.11 -8.55; Ta -3.95 2.40 8.78; Ta 4.71 -1.39 8.69; Ta 0.40 -5.04 8.76; Si 4.62 0.03 -9.02; Si 2.31 3.83 -9.15; Si 2.33 -4.35 -8.94; Ta 3.21 -4.55 8.69; Si -0.16 -5.40 -8.95; Si -4.59 2.72 -9.01; Ti 4.64 -2.81 -9.02; Ti -0.09 5.61 -8.90; Ta 0.29 5.98 8.71; Ta -2.56 5.37 8.75; Ta -0.21 -1.03 11.05; Ta 1.12 2.08 11.00; Ta 6.09 -3.96 8.70; Ta -1.72 1.36 11.13; Ta -5.40 4.86 8.73; Ta 2.57 -0.44 11.07; Ta -2.42 -1.40 -11.04; Ti 2.32 -7.04 -8.87; Si 4.66 -5.65 -9.01; Ta 1.14 -3.41 11.12; Ta 3.94 -2.96 10.67; Ta -0.44 4.40 10.99; Ta -1.70 -4.13 11.05; Ta -2.64 4.03 -11.04; Ta -4.72 0.99 11.12; Si 7.04 -4.09 -9.14; Ta 2.47 -5.93 11.05; Ta -0.37 -6.63 11.11; Ta -6.23 3.38 11.04; Ta -1.89 6.92 11.07"}, "run_times": ["relaxations with the learned potential PET-MAD, which propose the guest's sites, 3 runs (96 to 168 atoms): 78 to 576 s each on 16 vCPUs (AMD EPYC, Intel Xeon).", "r²SCAN relaxation, 26 runs (96 to 168 atoms): 70 to 3,015 s each on 8 vCPUs (AMD EPYC, AMD EPYC 9755, Intel Xeon).", "r²SCAN single point, with a search for lower electronic states, in the DFT code, 2 runs (96 atoms): 284 to 501 s each on 8 vCPUs (AMD EPYC, Intel Xeon).", "PBEsol stresses of the perfect crystal, for its lattice, in the DFT code (6 atoms): 76 s on 16 vCPUs (AMD EPYC).", "PBEsol single point, with a search for lower electronic states, in the DFT code, 2 runs (96 atoms): 220 to 412 s each on 8 vCPUs (AMD EPYC, Intel Xeon).", "RPBE stresses of the perfect crystal, for its lattice, in the DFT code (6 atoms): 59 s on 16 vCPUs (AMD EPYC).", "RPBE single point, with a search for lower electronic states, in the DFT code, 2 runs (96 atoms): 164 to 167 s each on 8 vCPUs (AMD EPYC, Intel Xeon).", "r²SCAN single point, with a search for lower electronic states, in the DFT code, 2 runs (168 atoms): 42 to 70 s each on one H200.", "r²SCAN single point, with a search for lower electronic states, in the DFT code, 7 runs (168 atoms): 662 to 1,874 s each on 16 vCPUs (AMD EPYC, Intel Xeon).", "PBEsol single point, with a search for lower electronic states, in the DFT code (168 atoms): 210 s on 16 vCPUs (AMD EPYC).", "PBEsol single point, with a search for lower electronic states, in the DFT code, 2 runs (168 atoms): 30 to 33 s each on one H200.", "RPBE single point, with a search for lower electronic states, in the DFT code (168 atoms): 343 s on 16 vCPUs (Intel Xeon).", "RPBE single point, with a search for lower electronic states, in the DFT code, 2 runs (168 atoms): 22 to 27 s each on one H200.", "r²SCAN single point, with a search for lower electronic states, in the DFT code, 3 runs (168 atoms): 76 to 78 s each on one H100.", "PBEsol single point, with a search for lower electronic states, in the DFT code, 2 runs (168 atoms): 28 to 31 s each on one H100.", "RPBE single point, with a search for lower electronic states, in the DFT code, 2 runs (168 atoms): 31 to 34 s each on one H100."]}